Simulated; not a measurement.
{"series": "A free film of ZrO2, 6 layers of cations thick, with 4 in each, at its crystal's own lattice, with 2 × (H2O taken up) on each face of the cell, doped with 1 × (1 Ti for Zr) in the cell", "what_changes": "the phase and its face", "about": "These values are gathered from the members' own records, and the series may have further members that aren't given here. A pair of members is compared in the methods that have both. The methods disagree on it if two put it in opposite orders, each by more than any stated margin, and it's otherwise too close to tell if one is within that margin. Signs are counted likewise. A percentage is null where the mean size is within the margin. Agreement between methods doesn't show that they're right.", "quantities": [{"quantity": "the segregation energy from the middle to the top layer, in eV for each atom of the first-named dopant", "methods_and_checks": ["Single points, in VASP unless another code is named, on r²SCAN+rVV10 structures that the learned potential PET-MAD searched, at 0 K with static nuclei. One-shot HSE06 is HSE06's energy and levels on r²SCAN+rVV10's orbitals, without self-consistency. Each member is in the lowest form that was found to keep its phase and its dopants' depth, and their sites in those needn't be alike. r²SCAN+rVV10's segregation energies, against 4 estimated from annealed surfaces (Y in ZrO2 and Al2O3, Ca in MgO and Mg in Al2O3): 143% off on average (our mark is 50%), and 3 are too large in size; 4 of 4 have the right sign. This missed our marks. Their trends across dopants, and the solution energies, are unchecked. A search with twice the effort, from another seed, found a lower form, by over 0.05 eV a cell, in 3 of 35 of the dopants' depths that keep their phase. The largest gain was 1.05 eV a cell, or 70% of their mean solution energy."], "members": [{"member": "monoclinic (P2₁/c), (-111)", "r²SCAN+rVV10": -0.189, "r²SCAN": -0.186, "PBEsol": -0.133, "LDA": -0.223, "one-shot HSE06": -0.205}, {"member": "tetragonal (P4₂/nmc), (101)", "r²SCAN+rVV10": -0.458, "r²SCAN": -0.449, "PBEsol": -0.5, "LDA": -0.555, "one-shot HSE06": -0.507}], "agreement": {"margin": 0.03, "all methods": {"on_each_member's_sign": {"agree": 2, "disagree": 0}, "on_each_pair's_order": {"agree": 1, "disagree": 0}}, "r²SCAN against r²SCAN+rVV10": {"on_each_member's_sign": {"agree": 2, "disagree": 0}, "on_each_pair's_order": {"agree": 1, "disagree": 0}, "mean_difference": 0.006, "mean_absolute_difference_as_percent_of_the_mean_size": 1.9, "mean_absolute_difference_in_changes_between_members_as_percent_of_their_mean_size": 2.2}, "PBEsol against r²SCAN+rVV10": {"on_each_member's_sign": {"agree": 2, "disagree": 0}, "on_each_pair's_order": {"agree": 1, "disagree": 0}, "mean_difference": 0.007, "mean_absolute_difference_as_percent_of_the_mean_size": 15.1, "mean_absolute_difference_in_changes_between_members_as_percent_of_their_mean_size": 36.4}, "LDA against r²SCAN+rVV10": {"on_each_member's_sign": {"agree": 2, "disagree": 0}, "on_each_pair's_order": {"agree": 1, "disagree": 0}, "mean_difference": -0.0655, "mean_absolute_difference_as_percent_of_the_mean_size": 20.2, "mean_absolute_difference_in_changes_between_members_as_percent_of_their_mean_size": 23.4}, "one-shot HSE06 against r²SCAN+rVV10": {"on_each_member's_sign": {"agree": 2, "disagree": 0}, "on_each_pair's_order": {"agree": 1, "disagree": 0}, "mean_difference": -0.0325, "mean_absolute_difference_as_percent_of_the_mean_size": 10.0, "mean_absolute_difference_in_changes_between_members_as_percent_of_their_mean_size": 12.3}}}, {"quantity": "the segregation energy from the middle to the second layer, in eV for each atom of the first-named dopant", "methods_and_checks": ["Single points, in VASP unless another code is named, on r²SCAN+rVV10 structures that the learned potential PET-MAD searched, at 0 K with static nuclei. One-shot HSE06 is HSE06's energy and levels on r²SCAN+rVV10's orbitals, without self-consistency. Each member is in the lowest form that was found to keep its phase and its dopants' depth, and their sites in those needn't be alike. r²SCAN+rVV10's segregation energies, against 4 estimated from annealed surfaces (Y in ZrO2 and Al2O3, Ca in MgO and Mg in Al2O3): 143% off on average (our mark is 50%), and 3 are too large in size; 4 of 4 have the right sign. This missed our marks. Their trends across dopants, and the solution energies, are unchecked. A search with twice the effort, from another seed, found a lower form, by over 0.05 eV a cell, in 3 of 35 of the dopants' depths that keep their phase. The largest gain was 1.05 eV a cell, or 70% of their mean solution energy."], "members": [{"member": "monoclinic (P2₁/c), (-111)", "r²SCAN+rVV10": -0.024, "r²SCAN": -0.007, "PBEsol": -0.01, "LDA": -0.038, "one-shot HSE06": -0.004}, {"member": "tetragonal (P4₂/nmc), (101)", "r²SCAN+rVV10": -0.128, "r²SCAN": -0.076, "PBEsol": -0.351, "LDA": -0.577, "one-shot HSE06": -0.158}], "agreement": {"margin": 0.03, "all methods": {"on_each_member's_sign": {"agree": 1, "disagree": 0, "too_close_to_tell": 1}, "on_each_pair's_order": {"agree": 1, "disagree": 0}}, "r²SCAN against r²SCAN+rVV10": {"on_each_member's_sign": {"agree": 1, "disagree": 0, "too_close_to_tell": 1}, "on_each_pair's_order": {"agree": 1, "disagree": 0}, "mean_difference": 0.0345, "mean_absolute_difference_as_percent_of_the_mean_size": 45.4, "mean_absolute_difference_in_changes_between_members_as_percent_of_their_mean_size": 33.7}, "PBEsol against r²SCAN+rVV10": {"on_each_member's_sign": {"agree": 1, "disagree": 0, "too_close_to_tell": 1}, "on_each_pair's_order": {"agree": 1, "disagree": 0}, "mean_difference": -0.104, "mean_absolute_difference_as_percent_of_the_mean_size": 155.9, "mean_absolute_difference_in_changes_between_members_as_percent_of_their_mean_size": 227.9}, "LDA against r²SCAN+rVV10": {"on_each_member's_sign": {"agree": 1, "disagree": 0, "too_close_to_tell": 1}, "on_each_pair's_order": {"agree": 1, "disagree": 0}, "mean_difference": -0.231, "mean_absolute_difference_as_percent_of_the_mean_size": 304.6, "mean_absolute_difference_in_changes_between_members_as_percent_of_their_mean_size": 418.3}, "one-shot HSE06 against r²SCAN+rVV10": {"on_each_member's_sign": {"agree": 1, "disagree": 0, "too_close_to_tell": 1}, "on_each_pair's_order": {"agree": 1, "disagree": 0}, "mean_difference": -0.005, "mean_absolute_difference_as_percent_of_the_mean_size": 32.9, "mean_absolute_difference_in_changes_between_members_as_percent_of_their_mean_size": 48.1}}}, {"quantity": "the segregation energy from the second to the top layer, in eV for each atom of the first-named dopant", "methods_and_checks": ["Single points, in VASP unless another code is named, on r²SCAN+rVV10 structures that the learned potential PET-MAD searched, at 0 K with static nuclei. One-shot HSE06 is HSE06's energy and levels on r²SCAN+rVV10's orbitals, without self-consistency. Each member is in the lowest form that was found to keep its phase and its dopants' depth, and their sites in those needn't be alike. r²SCAN+rVV10's segregation energies, against 4 estimated from annealed surfaces (Y in ZrO2 and Al2O3, Ca in MgO and Mg in Al2O3): 143% off on average (our mark is 50%), and 3 are too large in size; 4 of 4 have the right sign. This missed our marks. Their trends across dopants, and the solution energies, are unchecked. A search with twice the effort, from another seed, found a lower form, by over 0.05 eV a cell, in 3 of 35 of the dopants' depths that keep their phase. The largest gain was 1.05 eV a cell, or 70% of their mean solution energy."], "members": [{"member": "monoclinic (P2₁/c), (-111)", "r²SCAN+rVV10": -0.165, "r²SCAN": -0.18, "PBEsol": -0.123, "LDA": -0.184, "one-shot HSE06": -0.201}, {"member": "tetragonal (P4₂/nmc), (101)", "r²SCAN+rVV10": -0.33, "r²SCAN": -0.373, "PBEsol": -0.15, "LDA": 0.022, "one-shot HSE06": -0.349}], "agreement": {"margin": 0.03, "all methods": {"on_each_member's_sign": {"agree": 1, "disagree": 0, "too_close_to_tell": 1}, "on_each_pair's_order": {"agree": 0, "disagree": 1}}, "r²SCAN against r²SCAN+rVV10": {"on_each_member's_sign": {"agree": 2, "disagree": 0}, "on_each_pair's_order": {"agree": 1, "disagree": 0}, "mean_difference": -0.029, "mean_absolute_difference_as_percent_of_the_mean_size": 11.7, "mean_absolute_difference_in_changes_between_members_as_percent_of_their_mean_size": 17.0}, "PBEsol against r²SCAN+rVV10": {"on_each_member's_sign": {"agree": 2, "disagree": 0}, "on_each_pair's_order": {"agree": 0, "disagree": 0, "too_close_to_tell": 1}, "mean_difference": 0.111, "mean_absolute_difference_as_percent_of_the_mean_size": 44.8, "mean_absolute_difference_in_changes_between_members_as_percent_of_their_mean_size": 83.6}, "LDA against r²SCAN+rVV10": {"on_each_member's_sign": {"agree": 1, "disagree": 0, "too_close_to_tell": 1}, "on_each_pair's_order": {"agree": 0, "disagree": 1}, "mean_difference": 0.167, "mean_absolute_difference_as_percent_of_the_mean_size": 74.9, "mean_absolute_difference_in_changes_between_members_as_percent_of_their_mean_size": 224.8}, "one-shot HSE06 against r²SCAN+rVV10": {"on_each_member's_sign": {"agree": 2, "disagree": 0}, "on_each_pair's_order": {"agree": 1, "disagree": 0}, "mean_difference": -0.0275, "mean_absolute_difference_as_percent_of_the_mean_size": 11.1, "mean_absolute_difference_in_changes_between_members_as_percent_of_their_mean_size": 10.3}}}, {"quantity": "the solution energy in the middle, against the dopants' and the host's own compounds, in eV for each atom of the first-named dopant", "methods_and_checks": ["Single points, in VASP unless another code is named, on r²SCAN+rVV10 structures that the learned potential PET-MAD searched, at 0 K with static nuclei. One-shot HSE06 is HSE06's energy and levels on r²SCAN+rVV10's orbitals, without self-consistency. Each member is in the lowest form that was found to keep its phase and its dopants' depth, and their sites in those needn't be alike. r²SCAN+rVV10's segregation energies, against 4 estimated from annealed surfaces (Y in ZrO2 and Al2O3, Ca in MgO and Mg in Al2O3): 143% off on average (our mark is 50%), and 3 are too large in size; 4 of 4 have the right sign. This missed our marks. Their trends across dopants, and the solution energies, are unchecked. A search with twice the effort, from another seed, found a lower form, by over 0.05 eV a cell, in 3 of 35 of the dopants' depths that keep their phase. The largest gain was 1.05 eV a cell, or 70% of their mean solution energy."], "members": [{"member": "monoclinic (P2₁/c), (-111)", "r²SCAN+rVV10": 0.391, "r²SCAN": 0.382, "PBEsol": 0.346, "LDA": 0.409, "one-shot HSE06": 0.452}, {"member": "tetragonal (P4₂/nmc), (101)", "r²SCAN+rVV10": 0.32, "r²SCAN": 0.31, "PBEsol": 0.278, "LDA": 0.315, "one-shot HSE06": 0.336}], "agreement": {"margin": 0.03, "all methods": {"on_each_member's_sign": {"agree": 2, "disagree": 0}, "on_each_pair's_order": {"agree": 1, "disagree": 0}}, "r²SCAN against r²SCAN+rVV10": {"on_each_member's_sign": {"agree": 2, "disagree": 0}, "on_each_pair's_order": {"agree": 1, "disagree": 0}, "mean_difference": -0.0095, "mean_absolute_difference_as_percent_of_the_mean_size": 2.7, "mean_absolute_difference_in_changes_between_members_as_percent_of_their_mean_size": 1.4}, "PBEsol against r²SCAN+rVV10": {"on_each_member's_sign": {"agree": 2, "disagree": 0}, "on_each_pair's_order": {"agree": 1, "disagree": 0}, "mean_difference": -0.0435, "mean_absolute_difference_as_percent_of_the_mean_size": 12.2, "mean_absolute_difference_in_changes_between_members_as_percent_of_their_mean_size": 4.2}, "LDA against r²SCAN+rVV10": {"on_each_member's_sign": {"agree": 2, "disagree": 0}, "on_each_pair's_order": {"agree": 1, "disagree": 0}, "mean_difference": 0.0065, "mean_absolute_difference_as_percent_of_the_mean_size": 3.2, "mean_absolute_difference_in_changes_between_members_as_percent_of_their_mean_size": 32.4}, "one-shot HSE06 against r²SCAN+rVV10": {"on_each_member's_sign": {"agree": 2, "disagree": 0}, "on_each_pair's_order": {"agree": 1, "disagree": 0}, "mean_difference": 0.0385, "mean_absolute_difference_as_percent_of_the_mean_size": 10.8, "mean_absolute_difference_in_changes_between_members_as_percent_of_their_mean_size": 63.4}}}, {"quantity": "the solution energy in the top layer, against the dopants' and the host's own compounds, in eV for each atom of the first-named dopant", "methods_and_checks": ["Single points, in VASP unless another code is named, on r²SCAN+rVV10 structures that the learned potential PET-MAD searched, at 0 K with static nuclei. One-shot HSE06 is HSE06's energy and levels on r²SCAN+rVV10's orbitals, without self-consistency. Each member is in the lowest form that was found to keep its phase and its dopants' depth, and their sites in those needn't be alike. r²SCAN+rVV10's segregation energies, against 4 estimated from annealed surfaces (Y in ZrO2 and Al2O3, Ca in MgO and Mg in Al2O3): 143% off on average (our mark is 50%), and 3 are too large in size; 4 of 4 have the right sign. This missed our marks. Their trends across dopants, and the solution energies, are unchecked. A search with twice the effort, from another seed, found a lower form, by over 0.05 eV a cell, in 3 of 35 of the dopants' depths that keep their phase. The largest gain was 1.05 eV a cell, or 70% of their mean solution energy."], "members": [{"member": "monoclinic (P2₁/c), (-111)", "r²SCAN+rVV10": 0.202, "r²SCAN": 0.196, "PBEsol": 0.213, "LDA": 0.187, "one-shot HSE06": 0.247}, {"member": "tetragonal (P4₂/nmc), (101)", "r²SCAN+rVV10": -0.138, "r²SCAN": -0.14, "PBEsol": -0.223, "LDA": -0.24, "one-shot HSE06": -0.171}], "agreement": {"margin": 0.03, "all methods": {"on_each_member's_sign": {"agree": 2, "disagree": 0}, "on_each_pair's_order": {"agree": 1, "disagree": 0}}, "r²SCAN against r²SCAN+rVV10": {"on_each_member's_sign": {"agree": 2, "disagree": 0}, "on_each_pair's_order": {"agree": 1, "disagree": 0}, "mean_difference": -0.004, "mean_absolute_difference_as_percent_of_the_mean_size": 2.4, "mean_absolute_difference_in_changes_between_members_as_percent_of_their_mean_size": 1.2}, "PBEsol against r²SCAN+rVV10": {"on_each_member's_sign": {"agree": 2, "disagree": 0}, "on_each_pair's_order": {"agree": 1, "disagree": 0}, "mean_difference": -0.037, "mean_absolute_difference_as_percent_of_the_mean_size": 28.2, "mean_absolute_difference_in_changes_between_members_as_percent_of_their_mean_size": 28.2}, "LDA against r²SCAN+rVV10": {"on_each_member's_sign": {"agree": 2, "disagree": 0}, "on_each_pair's_order": {"agree": 1, "disagree": 0}, "mean_difference": -0.0585, "mean_absolute_difference_as_percent_of_the_mean_size": 34.4, "mean_absolute_difference_in_changes_between_members_as_percent_of_their_mean_size": 25.6}, "one-shot HSE06 against r²SCAN+rVV10": {"on_each_member's_sign": {"agree": 2, "disagree": 0}, "on_each_pair's_order": {"agree": 1, "disagree": 0}, "mean_difference": 0.006, "mean_absolute_difference_as_percent_of_the_mean_size": 22.9, "mean_absolute_difference_in_changes_between_members_as_percent_of_their_mean_size": 22.9}}}, {"quantity": "the change in the top's vacuum level over the bottom's, with the dopants in the top layer, in eV", "methods_and_checks": ["Single points, in VASP unless another code is named, on r²SCAN+rVV10 structures that the learned potential PET-MAD searched, at 0 K with static nuclei. One-shot HSE06 is HSE06's energy and levels on r²SCAN+rVV10's orbitals, without self-consistency. Each member is in the lowest form that was found to keep its phase and its dopants' depth, and their sites in those needn't be alike. It hasn't been checked against measurements. A search with twice the effort, from another seed, found a lower form, by over 0.05 eV a cell, in 3 of 35 of the dopants' depths that keep their phase. The largest gain was 1.05 eV a cell, or 70% of their mean solution energy. With hydrogen on the faces, the levels depend on which of several nearly tied arrangements is lowest. In 33 of our first 94 watered films with several forms, those within 0.1 eV of each other differed by over 0.5 eV in the vacuum's step, and by up to 1.9 eV, or 30% of an ionisation energy. A doped film often has several nearly tied forms, and which is lowest can change the vacuum's step by 1 eV, or as much as its whole size."], "members": [{"member": "monoclinic (P2₁/c), (-111)", "r²SCAN+rVV10": -0.25, "r²SCAN": -0.25, "PBEsol": -0.26, "LDA": -0.28}, {"member": "tetragonal (P4₂/nmc), (101)", "r²SCAN+rVV10": 0.24, "r²SCAN": 0.24, "PBEsol": 0.23, "LDA": 0.24}], "agreement": {"margin": 0.05, "all methods": {"on_each_member's_sign": {"agree": 2, "disagree": 0}, "on_each_pair's_order": {"agree": 1, "disagree": 0}}, "r²SCAN against r²SCAN+rVV10": {"on_each_member's_sign": {"agree": 2, "disagree": 0}, "on_each_pair's_order": {"agree": 1, "disagree": 0}, "mean_difference": 0.0, "mean_absolute_difference_as_percent_of_the_mean_size": 0.0, "mean_absolute_difference_in_changes_between_members_as_percent_of_their_mean_size": 0.0}, "PBEsol against r²SCAN+rVV10": {"on_each_member's_sign": {"agree": 2, "disagree": 0}, "on_each_pair's_order": {"agree": 1, "disagree": 0}, "mean_difference": -0.01, "mean_absolute_difference_as_percent_of_the_mean_size": 4.1, "mean_absolute_difference_in_changes_between_members_as_percent_of_their_mean_size": 0.0}, "LDA against r²SCAN+rVV10": {"on_each_member's_sign": {"agree": 2, "disagree": 0}, "on_each_pair's_order": {"agree": 1, "disagree": 0}, "mean_difference": -0.015, "mean_absolute_difference_as_percent_of_the_mean_size": 6.1, "mean_absolute_difference_in_changes_between_members_as_percent_of_their_mean_size": 6.1}}}]}